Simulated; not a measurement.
{"formula": "Rb2GeF6", "space_group": "Fm-3m", "property": "electric field gradients and quadrupole couplings", "method": {"name": "r²SCAN", "program": "dft", "known_error": "In our tests on 74 crystals, 83 quadrupole couplings of various elements lay typically 10% from the measured ones, and within 25% four times in five, though small ones can be far off."}, "notes": ["The gradients are for atoms at rest. Vzz is the tensor's principal value of largest size.", "The remaining notes are on the crystal's structure and ground state.", "The gap of a halide in r²SCAN is typically 25 to 35% too narrow, by our tests."], "structure": {"cell": {"a": 8.508}, "sites": [["Rb", "8c", 0.25, 0.25, 0.25], ["Ge", "4a", 0, 0, 0], ["F", "24e", 0.2122, 0, 0]], "relaxed_in": "r²SCAN", "starting_structure": "a calculated one from the Materials Project"}, "values": {"sites": {"Rb": {"Vzz_1e21_V_per_m2": 0.0}, "Ge": {"Vzz_1e21_V_per_m2": 0.0}, "F": {"Vzz_1e21_V_per_m2": 12.4, "asymmetry": 0.0, "Vzz_axis": "along ⟨100⟩ (towards a neighbouring Ge)"}}}, "ground_state": {"method": "r²SCAN", "program": "dft", "energy_above_hull_meV_per_atom": 0, "magnetic_order": "none"}, "notes_on_the_results": {"notes": ["Among the atoms of F, Vzz lies along 3 different directions.", "By Löwdin's projections, F's p orbital along the axis of Vzz holds 1.77 electrons, and the two across it 1.95 each on average. These counts move charge from anions to cations, so they compare only between sites with like neighbours, and to about 0.03 electron. In our tests an imbalance of under 0.2 electron followed the gradient poorly."]}, "run_times": {"this_property": ["r²SCAN single point with electric field gradients (9 atoms, 6×6×6 k-mesh): 5 s on 4 vCPUs (AMD EPYC).", "r²SCAN single point (9 atoms, 6×6×6 k-mesh): 5 s on 4 vCPUs (AMD EPYC).", "Together these used 40 vCPU-seconds."]}}